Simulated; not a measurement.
{"formula": "Sr2AmSbO6", "space_group": "P2_1/c", "property": "orbital make-up of the electronic states", "method": {"name": "r²SCAN, with Löwdin's projections of the states", "program": "our DFT code", "known_error": "In our tests on 61 crystals, our DFT code and VASP agreed within 0.05 eV on a centre and 1 point on a share nine times in ten, but another choice of orbitals often changes a share by 10 to 60% of itself, and typically moves a centre by 0.1 eV, or by 0.3 for an early metal's d and 0.7 for a metal's p."}, "notes": ["Our DFT code projects the states on free atoms' orbitals, made orthogonal by Löwdin's method, and our own script averages over energy, so counts and shares are approximate.", "A shell's centre is the mean energy of the middle 80% of its filled states, over all its element's atoms, and its marks are the means around their 10% and 90% points. Its count includes its share of the bonds, so a formally empty shell has one too.", "What a shell has below the lowest energy that is counted, as in the 2s bands of N, O and F, is left out, so its count can be short.", "Energies are from the valence-band top, and states are counted down to −12 eV, or −17 for Sb 5s. A shell may have gaps between its marks, so its centre is a mean and needn't be a level. Weight in a distant band can pull a mark far out, and the centre too.", "In reality the 5f states of Am are much changed by spin–orbit coupling and by correlation, which are left out, so their figures are only a rough guide.", "The shares of the highest filled and the lowest empty state are means over any states that are degenerate with them. Those within 0.3 eV can differ, since a flatter band nearby can outweigh that state.", "The rest of the states lies in shells that aren't named, such as most elements' outer s, or in no orbital, as between the atoms. Most metals' empty p shells aren't projected on, so their neighbours' counts and shares take in part of that weight.", "The empty d shell of Sr is projected on for the shares, and not for the counts.", "The d shells of Sr and Am are wide enough to take in part of the neighbours' states, so their weight in the filled states can be too high.", "These states are calculated without spin–orbit coupling, which would split Sb 5p.", "The remaining notes are on the crystal's structure and ground state.", "Nearly all the compounds of Am from which the hull is built are copies of like elements' compounds, so a missing competing phase is likelier than usual.", "A partly filled 5f shell has several states in r²SCAN, and a calculation can end in one that is up to 0.1 eV per atom above the lowest, with another gap and another ranking of the magnetic orders. In our tests against measurement, r²SCAN bound trivalent americium too weakly, by about 0.8 eV for each Am atom, and tetravalent by 0.4. So it can make americium divalent where it really isn't.", "The ground state's moments on americium are the spins alone, without the orbital moments that spin–orbit coupling brings. In trivalent americium, the usual kind, the orbital moment cancels the spin, so americium may really have no moment.", "r²SCAN puts the filled 5f levels of americium too high and the empty ones too low, so the real gap may be much wider than r²SCAN's, as it was by 1.5 to 2 eV in our tests of three dioxides.", "The ground state's two gaps alone don't show whether spin–orbit coupling has inverted the bands.", "With spin–orbit coupling a gap in r²SCAN is usually too narrow, unless the bands are inverted, so it needn't be nearer the real one than the gap without.", "r²SCAN can choose the wrong magnetic order, or give one to a crystal that really has none."], "structure": {"cell": {"a": 5.892, "b": 5.974, "c": 10.173, "beta": 124.91}, "sites": [["Sr", "4e", 0.2608, 0.0401, 0.7501], ["Am", "2a", 0, 0, 0], ["Sb", "2d", 0.5, 0, 0.5], ["O", "4e", 0.1806, 0.0339, 0.2701], ["O", "4e", 0.2728, 0.6937, 0.0427], ["O", "4e", 0.3658, 0.2292, 0.0534]], "relaxed_in": "r²SCAN", "starting_structure": "a guess, made by putting other elements into another crystal's structure, with its cell estimated from like compounds, by learned potentials and a fit to DFT's volumes"}, "values": {"filled_shells": {"Am 6d": {"electrons_per_atom": 1.3, "centre_eV": -4.65, "lower_mark_eV": -6.6, "upper_mark_eV": -3.5}, "Am 5f": {"electrons_per_atom": 6.3, "centre_eV": -0.84, "lower_mark_eV": -3.0, "upper_mark_eV": -0.2}, "Sb 5s": {"electrons_per_atom": 0.7, "centre_eV": -9.49, "lower_mark_eV": -9.7, "upper_mark_eV": -9.0}, "Sb 5p": {"electrons_per_atom": 1.1, "centre_eV": -6.33, "lower_mark_eV": -6.7, "upper_mark_eV": -5.6}, "O 2p": {"electrons_per_atom": 5.1, "centre_eV": -4.06, "lower_mark_eV": -6.5, "upper_mark_eV": -2.9}}, "shares_within_0.3_eV_of_the_valence_band_top_percent": {"Am 5f": 85, "O 2p": 12, "Sr 4d": 1, "the rest": 2}, "shares_within_0.3_eV_of_the_conduction_band_bottom_percent": {"Am 5f": 85, "O 2p": 9, "Sr 4d": 1, "Sb 5s": 1, "the rest": 2}, "shares_of_the_highest_filled_state_percent": {"Am 5f": 78, "O 2p": 20, "the rest": 2}, "shares_of_the_lowest_empty_state_percent": {"Am 5f": 87, "O 2p": 6, "Sb 5s": 1, "Sr 4d": 1, "Sb 5p": 1, "the rest": 3}, "other_spins_edge_below_the_valence_band_top_eV": 2.58, "other_spins_edge_above_the_conduction_band_bottom_eV": 1.4, "top_and_bottom_have_opposite_spins": false}, "ground_state": {"method": "r²SCAN", "program": "our DFT code", "energy_above_hull_meV_per_atom": 0, "magnetic_order": "ferromagnetic"}, "run_times": {"this_property": ["Our DFT code, r²SCAN single point with density of states, 2 runs (20 atoms, 100 k-points, 700-point k-mesh for the density of states, spin-polarised): 3.2 to 3.6 min each on 16 vCPUs (Intel Xeon).", "Of these, the runs added for the analysis of the shells (methods run: r²SCAN) used 51 vCPU-minutes.", "Of these, the runs added for the analysis of the band edges (methods run: r²SCAN) used 58 vCPU-minutes.", "A calculation may also rest on runs that weren't added for it."]}}